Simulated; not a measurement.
{"formula": "NaTl3F6", "space_group": "Fm-3m", "property": "refractive index and optical absorption", "method": {"name": "r²SCAN by independent particles, moved to HSE06's gap, without excitons, local fields, phonons or spin–orbit coupling", "program": "dft", "known_error": "In our tests on 54 crystals with direct gaps over 1.2 eV, it missed the refractive index measured below the gap by 3% on average, while Abbe numbers were about a quarter too high, and absorption near the edge was often only half the measured."}, "notes": ["The onsets rest on HSE06's gap, which is too narrow in such halides, and leave out excitons, which lower a real edge and so take back part of that error. In our tests on five, that gap lay from 1.5 eV under the measured edge of absorption to 0.3 above it.", "The remaining notes are on the crystal's structure and ground state.", "The gap of a halide in r²SCAN is typically 25 to 35% too narrow, by our tests."], "caution": "Some of these results are doubtful; see the notes after them.", "structure": {"cell": {"a": 8.773}, "sites": [["Na", "4a", 0, 0, 0], ["Tl", "4b", 0.5, 0.5, 0.5], ["Tl", "8c", 0.25, 0.25, 0.25], ["F", "24e", 0.2537, 0, 0]], "relaxed_in": "r²SCAN", "starting_structure": "a calculated one from the Materials Project"}, "values": {"refractive_index_at_long_wavelengths": 1.75, "electronic_permittivity": 3.05, "refractive_index_at_589_nm": 1.78, "abbe_number": 31, "onset_of_direct_absorption_at_1_per_μm_eV": 4.87, "onset_above_band_gap_eV": 0.0, "onset_of_direct_absorption_at_10_per_μm_eV": 4.93, "direct_absorption_at_589_nm_per_μm": 0, "efficiency_of_an_ideal_solar_cell_0.5_μm_thick_by_direct_absorption_percent": 0.0}, "ground_state": {"method": "r²SCAN", "program": "dft", "energy_above_hull_meV_per_atom": 0, "magnetic_order": "none"}, "notes_on_the_results": {"notes": ["Every transition is moved up by 0.82 eV, which makes the least direct gap 4.87 eV, as in HSE06. That is also its band gap.", "The transition across r²SCAN's least direct gap, at X, is allowed: its Kane energy 2|p|²/m is 1.87 eV, as a mean over polarisations. That is summed over the 2 transitions within about 0.03 eV of the lowest.", "Up to 12 eV, the mean ε₂, smoothed by 0.1 eV, has 6 peaks, of which the lowest in energy and the most prominent are 1.8 at 5.1 eV, 3.9 at 6.6 eV, 5.5 at 7.9 eV and 5.9 at 9.0 eV.", "Spin–orbit coupling, which is left out, narrows the least direct gap by 0.07 eV, and may move the onsets by as much."]}, "run_times": {"this_property": ["HSE06 single point with band energies, 2 runs (10 atoms, 3×3×3 k-mesh): 5 s (bands at 1 k-point) and 6 s (bands at 3 k-points) on 16 vCPUs (AMD EPYC).", "r²SCAN single point with independent-particle optics (10 atoms, 5×5×5 k-mesh, 80 bands, k·p interpolation between the k-points): 21 s on 4 vCPUs (Intel Xeon).", "r²SCAN single point with independent-particle optics (10 atoms, 5×5×5 k-mesh, 1 k-point for the optics, 20 empty bands): 7 s on 4 vCPUs (Intel Xeon).", "Together these used 4.8 vCPU-minutes."]}}